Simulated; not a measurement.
{"formula": "CoMnIO6", "space_group": "P-31c", "property": "magnetic ground state among collinear orders", "method": {"name": "r²SCAN+U (U = 2.3 eV on Co and 1.7 eV on Mn)", "program": "dft", "known_error": "On oxides and halides with a U in our tests, it told rightly whether a magnet has a net moment or is an antiferromagnet in 158 of 184, missed measured ordered moments by 0.3 μB on average, and gave an order to 10 of 11 that really have none. Its competing phases and elements may have used any of our builds. Put on one zero, their energies agreed within 0.13 meV per atom in nine of ten, but about one magnetic run in fifty ended in another state."}, "notes": ["The moments are spins alone, and a site's is that within a sphere whose radius is about 0.4 of its atom's shortest bond.", "The values with spin–orbit coupling rest on a further run, with no atom moved and the spins started along c. All the others leave it out.", "In our tests on oxides of divalent Mn or Ni, the gap in r²SCAN with a U was mostly too narrow, by up to 1.8 eV."], "caution": "Some of these results are doubtful; see the notes after them.", "structure": {"cell": {"a": 4.947, "c": 9.349}, "sites": [["Co", "2c", "1/3", "2/3", 0.25], ["Mn", "2b", 0, 0, 0], ["I", "2d", "2/3", "1/3", 0.25], ["O", "12i", 0.0021, 0.3618, 0.6384]], "relaxed_in": "r²SCAN+U (U = 2.3 eV on Co and 1.7 eV on Mn)", "starting_structure": "a calculated one from the Alexandria database"}, "values": {"magnetic_order": "antiferromagnetic", "kind_of_order_is_decided_in_this_method": true, "net_moment_μB_per_formula_unit": 0.0, "site_moments_μB": {"Mn": [4.29, -4.29]}, "with_spin_orbit": {"sizes_of_spin_moments_μB": {"Mn": 4.29}}, "without_it_on_the_same_k_points": {"sizes_of_spin_moments_μB": {"Mn": 4.29}}, "list_of_orders": [{"order": "the ground state's order (spins opposed in all of the Mn–Mn pairs at 4.67 Å and none at 4.95 Å)", "energy_meV_per_magnetic_atom": -7.1}, {"order": "spins opposed in none of the Mn–Mn pairs at 4.67 Å and 2/3 at 4.95 Å", "energy_meV_per_magnetic_atom": -4.1}, {"order": "spins opposed in half of the Mn–Mn pairs at 4.67 Å and 2/3 at 4.95 Å", "energy_meV_per_magnetic_atom": -3.8}, {"order": "spins opposed in half of the Mn–Mn pairs at 4.67 Å and none at 4.95 Å", "energy_meV_per_magnetic_atom": -3.6}, {"order": "parallel spins", "energy_meV_per_magnetic_atom": 0}]}, "ground_state": {"method": "r²SCAN+U", "program": "dft", "energy_above_hull_meV_per_atom": 42}, "notes_on_the_results": {"notes": ["By their coarse meshes of k-points, the list's energies can be several meV off.", "Spins are opposed in all of the Mn–Mn pairs at 4.67 Å and in none at 4.95 Å. The spins form alternating (001) layers, 4.7 Å apart.", "This is the lowest state found from 12 collinear starts. The list's distances and energies, per Mn, are from rougher runs with fewer k-points, on the structure relaxed from parallel spins. With the full k-points, and relaxed only where that promised a gain, this state lies 7.1 meV per Mn below parallel spins. Relaxing this order promised next to no gain, so its structure is the one to which the parallel start relaxed. The list leaves out further states, from −3.6 up.", "A run that starts from free atoms' orbitals, with high parallel spins, ends instead in another insulating state. That lies 136 meV per atom above the lowest state that a search of the orbitals finds, with both on a starting guess that a learned potential had relaxed and DFT hadn't."]}}